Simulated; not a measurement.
{"formula": "BaTeSe2", "space_group": "Pm", "property": "Seebeck coefficient against doping and temperature", "of": {"carriers": "electrons"}, "method": {"name": "Boltzmann equation at a constant relaxation time, on r²SCAN's bands with spin–orbit coupling and without rVV10", "program": "The DFT code and BoltzTraP2 26.3.1", "known_error": "In our tests on six undoped semimetals at 300 K, it had the wrong sign in four, and missed the measured coefficients by 9 to 177 μV/K. In later tests with the DFT code on ScAs and WSi₂, whose bands overlap by over 1 eV, it had the right signs, and missed their small coefficients by up to 7 μV/K. Our only test on a doped crystal whose bands overlap by over 0.1 eV in r²SCAN was Cu₃SbSe₄, which is really a semiconductor, and there it missed measured coefficients by up to 340 μV/K."}, "notes": ["BoltzTraP2 interpolated the bands from 590 k-points that symmetry leaves distinct, and misses further points near the edges by about 18 meV.", "Each mass is that of one parabolic band with as many electrons and the same conductivity or Seebeck coefficient. Those are of the electrons alone, and count the undoped crystal's own among them.", "While one sign of carrier conducts, the coefficient depends on how the relaxation time changes with energy, and not on its length. The second set of values has scattering in proportion to the density of states, which in doped crystals missed measurements by more, nearly always falling short, and sometimes had the wrong sign. Among undoped semimetals it had the measured sign in CoSi, NbP, NbAs, TaAs and ScAs, but on r²SCAN's bands not in Fe₂VAl.", "Doping only moves the Fermi level in the static crystal's bands, which is crude at 10²¹ per cm³. Phonon drag and polarons are left out, and whether the crystal can be so doped or so heated isn't calculated."], "caution": "Some of these results are doubtful; see the notes after them.", "values": {"seebeck_coefficient_microvolt_per_K": null}, "structure": {"cell": {"a": 4.281, "b": 5.394, "c": 5.427, "beta": 90.31}, "sites": [["Ba", "1a", 0, 0, 0], ["Te", "1b", 0.3476, 0.5, 0.5375], ["Se", "1a", 0.5024, 0, 0.5003], ["Se", "1b", 0.5079, 0.5, 0.0059]], "relaxed_in": "r²SCAN+rVV10", "starting_structure": "a calculated one from the Alexandria database"}, "ground_state": {"method": "r²SCAN+rVV10", "program": "dft", "energy_above_hull_meV_per_atom": 19, "magnetic_order": "none"}, "notes_on_the_results": {"notes": ["The interpolation misses further points near the edges by about 18 meV and puts a band edge 52 meV beyond every calculated level, which is more than our check allows. So the figures are only a guide, and aren't counted as this crystal's values.", "The undoped crystal's own electrons and holes change the coefficient by 10 μV/K or more up to 10²⁰ per cm³ at 300 K, up to 10²⁰ at 600 K and up to 10²⁰ at 900 K, and the second set's often at heavier doping and lower temperature too. Those values hang on the overlap, and on giving electrons and holes the same relaxation time. r²SCAN can close a real gap.", "The bands have an overlap of 0.22 eV, against an overlap of 0.28 eV without spin–orbit coupling. A narrow gap or an overlap can change much with the method, and these results with it.", "Within 0.3 eV of their bottom, the conduction bands have minima at a point near k = (0.07, 0.5, 0.36) (2 valleys, in one spin–orbit branch), at a point near k = (0.06, 0.5, −0.36) (2 valleys, in one spin–orbit branch, 0.01 eV higher), at a point near k = (0.04, 0.5, 0.43) (2 valleys, in one spin–orbit branch, 0.01 eV higher), at a point near k = (0.04, 0.5, −0.43) (2 valleys, in one spin–orbit branch, 0.01 eV higher) and further off at other points. Here k is in the reciprocal axes of the conventional cell. Valleys with a barrier of under 15 meV between them count as one. Where the coupling parts the spins, a valley that is named for a point may lie beside it.", "If the real crystal has a gap, even HSE06 may leave it too narrow or closed, since the structure was relaxed without one, which can move the bonds that set it.", "The undoped values hang on the overlap, and the coefficient above all on the assumption that electrons and holes have the same relaxation time.", "The values without an axis are for grains of all orientations side by side. In so low a symmetry the axes are the conductivity's principal ones, which are found anew at each doping and temperature. It can conduct under 5% as well along the third as it does at best, so the coefficient there is of little use, and a few carriers of the other sign can set it.", "The highest power factor is sought among the dopings of 10¹⁷ to 10²¹ per cm³ that give the coefficient the carriers' own sign, and leave the Fermi level within 0.5 eV of the overlap. At 300, 600 and 900 K its coefficient is under 100 μV/K in size, so the carriers' own conduction of heat would leave a poor thermoelectric."]}, "run_times": {"this_property": ["r²SCAN single point (4 atoms, 72 k-points): 10 s on 4 vCPUs (Intel Xeon).", "r²SCAN single point (4 atoms, 1,680 k-points): 15 s on 16 vCPUs (AMD EPYC).", "r²SCAN single point with band energies, 2 runs (4 atoms, 350 k-points): 14 s (bands at 491 k-points) and 38 s (bands at 1,653 k-points) on 16 vCPUs (Intel Xeon).", "r²SCAN single point with band energies, 2 runs (4 atoms, 350 k-points): 33 s (bands at 69 k-points) and 34 s (bands at 40 k-points) on 4 vCPUs (Intel Xeon).", "r²SCAN+SOC single point with band energies, 3 runs (4 atoms, 400 k-points): from 40 s (bands at 93 k-points) to 69 s (bands at 268 k-points) on 16 vCPUs (Intel Xeon), summing to 2.6 min.", "BoltzTraP2, band interpolation and Boltzmann transport (4 atoms, 8 bands, 590 irreducible k-points): 8 s on 4 vCPUs (AMD EPYC).", "BoltzTraP2, band interpolation and search for valleys (4 atoms, 8 bands, 590 irreducible k-points): 6 s on 4 vCPUs (AMD EPYC).", "Together these used 66 vCPU-minutes."]}}